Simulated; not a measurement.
{"formula": "AgWAsO6", "space_group": "P-31c", "property": "elastic stiffness", "method": {"name": "r²SCAN, from the stresses under strains of about 1% with the atoms relaxed, at 0 K", "program": "dft", "known_error": "In our tests of r²SCAN on semiconductors and insulators without moments, the bulk modulus was typically 6% from the measured one (167 crystals), and the shear modulus 4%, mostly too high (57). The strained cells have tetrahedra with Blöchl's correction."}, "notes": ["The constants are the independent ones, in Voigt's notation, with x along a and y in the plane of a and b.", "The first three moduli are a polycrystal's, as Hill's means of Reuss's and Voigt's bounds, and they give the sound speeds and the Debye temperature. The hydrostatic bulk modulus is a single crystal's, in the limit of zero pressure. The minimum conductivity is Cahill's estimate of what vibrations alone would carry in the same solid fully disordered, at high temperature, and isn't the crystal's.", "An elastically stable crystal can still have unstable vibrations.", "The values leave out spin–orbit coupling.", "The remaining notes are on the crystal's structure and ground state.", "r²SCAN puts Cu's and Ag's filled d levels too high, so such a compound's gap is typically 0.8 to 1.5 eV too narrow, and can close."], "caution": "Some of these results are doubtful; see the notes after them.", "values": {"bulk_modulus_GPa": 88.1, "shear_modulus_GPa": 27.4, "young_modulus_GPa": 74.5, "poisson_ratio": 0.36, "elastically_stable": true, "elastic_constants_GPa": {"C11": 239, "C12": 157, "C13": 40.6, "C33": 66.4, "C44": 12.9, "C15": 2.3}, "density_g_per_cm3": 6.77, "hydrostatic_bulk_modulus_GPa": 62.8, "bulk_modulus_bounds_GPa": [62.8, 113], "shear_modulus_bounds_GPa": [21.2, 33.6], "universal_anisotropy_index": 3.7, "bulk_over_shear_modulus": 3.22, "young_moduli_along_x_y_z_GPa": [130, 130, 58.1], "linear_compressibilities_along_x_y_z_per_TPa": [1.12, 1.12, 13.7], "longitudinal_sound_speed_km_per_s": 4.29, "transverse_sound_speed_km_per_s": 2.01, "mean_sound_speed_km_per_s": 2.26, "debye_temperature_K": 290, "minimum_lattice_thermal_conductivity_W_per_m_K": 0.85}, "structure": {"cell": {"a": 5.051, "c": 10.262}, "sites": [["Ag", "2b", 0, 0, 0], ["W", "2c", "1/3", "2/3", 0.25], ["As", "2d", "2/3", "1/3", 0.25], ["O", "12i", 0.0123, 0.3911, 0.6485]], "relaxed_in": "r²SCAN", "starting_structure": "a calculated one from the Alexandria database"}, "ground_state": {"method": "r²SCAN", "program": "dft", "energy_above_hull_meV_per_atom": 100, "magnetic_order": "none"}, "notes_on_the_results": {"notes": ["The crystal is so anisotropic that its polycrystal's moduli are only a rough guide."]}, "run_times": {"this_property": ["r²SCAN relaxation in a fixed cell for the elastic constants, 4 runs (18 atoms, 1,372 k-points): from 31 s (7 steps) to 47 s (8 steps) on 16 vCPUs (AMD EPYC), summing to 2.7 min."]}}